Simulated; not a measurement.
{"formula": "GdPdTl", "space_group": "P-62m", "property": "optical response and colour of a metal", "method": {"name": "r²SCAN", "program": "dft", "known_error": "In our tests on 21 metals, its reflectance near 633 nm missed the measured one by 4 percentage points in the median, but by 19 to 28 in copper, TiN and AuAl₂, and in an earlier test by 38 in VN."}, "notes": ["The spectrum is that of independent particles, without local fields or spin–orbit coupling. The free electrons' damping isn't calculated, but taken as 0.1 eV. The transitions between bands are smeared by 0.1 eV, and their lifetimes, which would smooth peaks and dips, are left out.", "A reflectance is a flat surface's at normal incidence, and the colour is that of its mirror reflection in daylight. They and ε are means over polarisations. The film is free-standing and has that mean ε, and the sunlight is AM1.5G. The sphere is far smaller than the wavelength, and a value for a range is a mean over photon energy. The dip is the lowest clear local minimum from 390 to 750 nm, and its place is only rough.", "These are the figures of the magnetic order that is given, and can change much with that order. The plasma energy and colour can be far off if the moments are false. r²SCAN misplaces the f levels of Gd, so the transitions from or to them are unreliable.", "The lowest plasmon is taken as the first energy at which ε₁ rises through zero with an ε₂ under 2, or under 5 if that zero is sharp. The strongest peak of energy loss can lie far higher. Over 8 eV ε₁ often grazes zero, so the plasmon can be many eV wide, and another zero could have counted. Its energy hasn't been tested against measurement.", "The remaining notes are on the crystal's structure and ground state.", "r²SCAN can choose the wrong magnetic order in a metal."], "values": {"unscreened_plasma_energy_of_free_electrons_eV": 3.56, "least_unscreened_plasma_energy_over_polarisations_eV": 3.0, "polarisation_of_plasmon_and_onset": "along c", "lowest_plasmon_eV": 11.29, "interband_onset_eV": null, "reflectance_percent": {"450 nm": 50, "550 nm": 49, "633 nm": 53, "650 nm": 54}, "permittivity_at_633_nm": {"ε1": -0.44, "ε2": 19}, "dip_in_reflectance": {"wavelength_nm": 510, "reflectance_percent": 46}, "interband_ε2": {"0.5 eV": 46, "0.75 eV": 29, "1 eV": 30, "1.25 eV": 28, "1.5 eV": 24, "2 eV": 18, "3 eV": 14, "5 eV": 7.0}, "plasmonic_quality_−ε1/ε2_at_633_nm": 0.02, "colour_CIELAB": {"L*": 76, "a*": 4, "b*": 1, "C*": 4}, "sunlight_absorbed_by_an_opaque_piece_percent": 45, "daylight_through_a_10_nm_film_percent": 28, "width_of_hyperbolic_range_eV": 0.0, "absorption_of_a_small_sphere_in_water_um2_per_um3": {"400 to 700 nm": 16, "700 to 1350 nm": 5.5}, "mean_interband_ε2_from_800_to_2500_nm": 30}, "structure": {"cell": {"a": 7.795, "c": 3.869}, "sites": [["Gd", "3f", 0.4042, 0, 0], ["Pd", "1a", 0, 0, 0], ["Pd", "2d", "1/3", "2/3", 0.5], ["Tl", "3g", 0.7359, 0, 0.5]], "relaxed_in": "r²SCAN", "starting_structure": "a measured one from the Crystallography Open Database"}, "ground_state": {"method": "r²SCAN", "program": "dft", "energy_above_hull_meV_per_atom": 0, "magnetic_order": "ferromagnetic"}, "notes_on_the_results": {"notes": ["The free electrons' plasma energy is 3.56 eV (3.0 across c and 4.5 along c). The plasmon is given for light polarised along c, where the crystal conducts best. That polarisation's ε₁ first rises through zero at 1.02 eV, but with an ε₂ of 21 that is too damped to count as a plasmon. The lowest zero that is sharp, or has little loss, is the plasmon at 11.29 eV.", "For light polarised along c, the ε₂ of the transitions between bands is already over 1 at 0.3 eV, the lowest energy that is looked at, so no onset is given. A clear window, in which it stays under 1 just above the plasmon, is looked for only where the plasmon lies under 5 eV.", "At 633 nm, by axis, ε is 0.86 + 20i across c and −3.0 + 16i along c.", "The absorption of a small sphere of it in water has no strong, clear peak between 0.5 and 5 eV, but rises to 77 μm² per μm³ by 5 eV. The sphere's plasmon needs ε₁ near −3.5 and a small ε₂.", "From 1.37 eV to 2.05 eV, ε₁ is negative for one polarisation and positive for another, and that is the widest of several such stretches. But to count as hyperbolic it has to be larger in size than ε₂ in both, and no such range is 0.05 eV wide. Within that stretch it comes nearest at 1.68 eV, where ε is 3.0 + 22i across c and −7.6 + 22i along c."]}, "run_times": {"this_property": ["r²SCAN single point with independent-particle optics (9 atoms, 1,024 k-points, 109 empty bands, spin-polarised): 43 min on 16 vCPUs (AMD EPYC)."]}}